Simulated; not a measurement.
{"formula": "Cs2NbI2Cl4", "space_group": "I4/mmm", "property": "band gap", "method": {"name": "HSE06, without phonons or spin–orbit coupling", "program": "dft", "known_error": "In our one test on a magnet of a 4d or 5d metal HSE06's gap was about 2 eV wider than the measured one, and in 44 magnetic insulators of 3d metals it missed by 0.7 eV on average."}, "notes": ["The least direct gap is taken within one spin.", "Spin–orbit coupling, which is left out, may narrow this gap.", "In our tests on 207 iodides, it took 0.2 eV off the gap in the median, and up to 0.5.", "An atomic sphere holds only a third to three quarters of a 4d or 5d ion's spin.", "Coordinates of k are in the reciprocal axes of the conventional cell.", "The remaining notes are on the crystal's structure and ground state.", "r²SCAN+rVV10 can choose the wrong magnetic order, or give one to a crystal that really has none."], "caution": "The crystal's structure or ground state is in some doubt; see the notes after the results.", "values": {"band_gap_eV": 1.16, "gap_type": "indirect", "valence_top_at": "zone-boundary point k = (0, 0, 1)", "conduction_bottom_at": "Γ", "least_direct_gap_eV": 1.37, "least_direct_gap_at": "zone-boundary point k = (0, 0, 1)", "band_gap_with_spin_orbit_eV": null, "sizes_of_the_largest_moments_within_atomic_spheres_μB": {"Nb": 0.64}}, "structure": {"cell": {"a": 7.764, "c": 10.249}, "sites": [["Cs", "4d", 0, 0.5, 0.25], ["Nb", "2a", 0, 0, 0], ["I", "4e", 0, 0, 0.2755], ["Cl", "8h", 0.2201, 0.2201, 0]], "relaxed_in": "r²SCAN+rVV10", "starting_structure": "a calculated one from the Alexandria database"}, "ground_state": {"method": "r²SCAN+rVV10", "program": "dft", "energy_above_hull_meV_per_atom": 11, "band_gap_eV": 0.14, "band_gap_with_spin_orbit_eV": 0.14, "magnetic_order": "ferromagnetic", "kind_of_order_is_decided_in_this_method": false}, "notes_on_the_results": {"notes": ["Both edges belong to the majority spin.", "HSE06 with spin–orbit coupling isn't set up here for magnets. The change that the coupling makes in r²SCAN+rVV10 would leave a gap of 1.16 eV, but what it does to this partly filled shell there needn't hold in HSE06.", "The remaining notes are on the crystal's structure and ground state.", "The magnetic order is undecided, since the lowest states are too close to rank with confidence.", "A distortion to a lower symmetry shifts atoms by up to 0.02 Å, which is averaged out in the structure that is given."]}, "run_times": {"this_property": ["HSE06 single point with band energies, 2 runs (9 atoms, 3×3×3 k-mesh, spin-polarised): 21 s (bands at 4 k-points) and 32 s (bands at 5 k-points) on 16 vCPUs (Intel Xeon)."]}}